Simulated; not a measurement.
{"formula": "Ti6PtSb", "space_group": "Pm-3", "property": "magnetic moments under pressure", "method": {"name": "r²SCAN, from cells of slightly less and more volume with the shape and atoms relaxed, at 0 K", "program": "dft", "known_error": "In our tests of r²SCAN on three strongly magnetic metals, the net moment's fall with pressure was within 12% of the measured one in two of them, but three times too small in YFe₂, and in 29 crystals whose d ln m/d ln V was 1 or more, another meta-GGA found no magnetic order in half, and typically differed by a factor of two in the rest."}, "notes": ["The values leave out spin–orbit coupling."], "caution": "The crystal's structure or ground state is in some doubt; see the notes after the results.", "structure": {"cell": {"a": 5.109}, "sites": [["Ti", "6f", 0.2396, 0, 0.5], ["Pt", "1a", 0, 0, 0], ["Sb", "1b", 0.5, 0.5, 0.5]], "relaxed_in": "r²SCAN", "starting_structure": "a calculated one from the Open Quantum Materials Database"}, "values": {"log_moment_slope_with_log_volume": 11.9, "hydrostatic_bulk_modulus_GPa": 142}, "ground_state": {"method": "r²SCAN", "program": "dft", "energy_above_hull_meV_per_atom": 5, "magnetic_order": "antiferromagnetic", "kind_of_order_is_decided_in_this_method": false}, "notes_on_the_results": {"notes": ["With 2% less and more volume (steps of 0.02 in ln V), and the shape and atoms relaxed, in the same magnetic order, the pressure changes by +2.95 and −2.71 GPa, which is a bulk modulus of 142 GPa.", "The integral of the spin density's size, which is 0.11 μB per atom, changes by −24.01% when squeezed and by +23.71% when stretched, so d ln m/d ln V is 11.93.", "The remaining notes are on the crystal's structure and ground state.", "The magnetic order is undecided, since the lowest states are too close to rank with confidence. Only some starts reach its moments, and DFT often gives such a metal moments that the real one lacks, so this one's may not be real."]}, "run_times": {"this_property": ["r²SCAN relaxation in a fixed cell, 6 runs (16 atoms, 320 k-points, spin-polarised): from 48 s (1 step) to 68 s (3 steps) on 16 vCPUs (AMD EPYC), summing to 5.8 min."]}}